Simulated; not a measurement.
{"formula": "C9H14BrCl3", "space_group": "P-1", "property": "relaxed structure and formation energy", "method": {"name": "r²SCAN+rVV10", "program": "dft", "known_error": "On molecular and organic crystals with hydrogen in our tests, none with a Hubbard U, it put 14 formation energies 0.1 eV per atom below their measured enthalpies, and made volumes 5% too small, on average. Its competing phases and elements may have used any of our builds. Put on one zero, their energies agreed within 0.13 meV per atom in nine of ten, but about one magnetic run in fifty ended in another state."}, "notes": ["The hull is built from a list of measured and predicted phases of these elements, in the same method. Most of those were relaxed by a learned potential and then loosely by DFT, which in a few left the potential's cell as it was.", "The formation energy leaves out zero-point energy, which matters with so much hydrogen.", "The cohesive energy is relative to free atoms, and not to free molecules.", "An organic compound can lie far above the hull and still keep, since its bonds change only over high barriers.", "The groups are judged by their atoms' distances, and leave out bonds to metals.", "A label such as C1 counts that element's sites, in the structure's order.", "Our list of phases has no other structure of this formula, so none was compared.", "In a crystal of molecules, the gap in r²SCAN+rVV10 was typically 35 to 45% narrower than by G₀W₀ in our tests."], "structure": {"cell": {"a": 7.433, "b": 8.739, "c": 9.116, "alpha": 89.5, "beta": 77.97, "gamma": 71.65}, "sites": [["C", "2i", 0.0498, 0.3605, 0.1671], ["C", "2i", 0.0804, 0.4852, 0.2677], ["C", "2i", 0.1308, 0.1816, 0.1948], ["C", "2i", 0.2934, 0.482, 0.2461], ["C", "2i", 0.3068, 0.6532, 0.2327], ["C", "2i", 0.353, 0.111, 0.1693], ["C", "2i", 0.3564, 0.2434, 0.4225], ["C", "2i", 0.3962, 0.3973, 0.3689], ["C", "2i", 0.4266, 0.0968, 0.3136], ["H", "2i", -0.0089, 0.6044, 0.2435], ["H", "2i", 0.0235, 0.4705, 0.3858], ["H", "2i", 0.0626, 0.1577, 0.3074], ["H", "2i", 0.1069, 0.6108, 0.8223], ["H", "2i", 0.0839, 0.1149, 0.1174], ["H", "2i", 0.1084, 0.3784, 0.0498], ["H", "2i", 0.2005, 0.2661, 0.4644], ["H", "2i", 0.3509, 0.482, 0.4676], ["H", "2i", 0.3744, 0.4224, 0.1362], ["H", "2i", 0.3956, -0.0035, 0.3739], ["H", "2i", 0.4004, -0.0101, 0.1154], ["H", "2i", 0.4216, 0.1818, 0.091], ["H", "2i", 0.4197, 0.2102, 0.5206], ["H", "2i", 0.4472, 0.6289, 0.6695], ["Br", "2i", 0.2823, 0.9811, 0.7415], ["Cl", "2i", 0.1704, 0.7806, 0.3981], ["Cl", "2i", 0.2188, 0.7436, 0.0737], ["Cl", "2i", 0.4461, 0.348, 0.7945]], "relaxed_in": "r²SCAN+rVV10", "before_relaxation": {"source": "a measured one from the Crystallography Open Database", "space_group": "P-1", "cell": {"a": 7.54, "b": 8.871, "c": 9.31, "alpha": 89.53, "beta": 78.36, "gamma": 71.41}, "sites": [["C", "2i", 0.0542, 0.361, 0.1663], ["C", "2i", 0.0831, 0.4852, 0.2654], ["C", "2i", 0.1337, 0.1848, 0.1954], ["C", "2i", 0.2928, 0.4813, 0.2463], ["C", "2i", 0.3054, 0.651, 0.234], ["C", "2i", 0.3538, 0.1133, 0.1715], ["C", "2i", 0.3565, 0.2452, 0.4199], ["C", "2i", 0.3935, 0.3979, 0.367], ["C", "2i", 0.4268, 0.1, 0.3126], ["H", "2i", 0.0046, 0.5927, 0.2445], ["H", "2i", 0.0353, 0.4677, 0.3692], ["H", "2i", 0.0778, 0.1703, 0.2982], ["H", "2i", 0.0851, 0.6129, 0.8274], ["H", "2i", 0.0893, 0.1228, 0.1308], ["H", "2i", 0.1119, 0.3745, 0.0637], ["H", "2i", 0.2166, 0.2705, 0.4546], ["H", "2i", 0.3555, 0.4748, 0.453], ["H", "2i", 0.365, 0.4204, 0.1511], ["H", "2i", 0.3876, 0.0139, 0.3664], ["H", "2i", 0.3954, 0.0059, 0.1215], ["H", "2i", 0.4125, 0.1806, 0.1059], ["H", "2i", 0.4154, 0.2147, 0.5063], ["H", "2i", 0.4668, 0.6273, 0.6694], ["Br", "2i", 0.289, 0.9772, 0.7394], ["Cl", "2i", 0.171, 0.7775, 0.3935], ["Cl", "2i", 0.2201, 0.7405, 0.0776], ["Cl", "2i", 0.4523, 0.3507, 0.7912]]}}, "values": {"formation_energy_eV_per_atom": -0.184, "energy_above_hull_meV_per_atom": 95, "cohesive_energy_eV_per_atom": 4.17, "band_gap_eV": 4.4, "gap_is_direct": true, "least_direct_gap_eV": 4.4, "density_g_per_cm3": 1.87, "volume_Å3_per_atom": 10.16, "magnetic_order": "none", "covalent_groups_of_non_metals_per_formula_unit": {"C9H14BrCl3": 1}, "dimensions_of_bonding": 0, "is_polar": false, "nearest_neighbours_Å": {"C–H": 1.09, "C–C": 1.51, "C–Cl": 1.79, "C–Br": 2.01}, "neighbours": {"C1, C2, C3, C6, C7 and C8": "2 H at 1.09 to 1.10 Å (105 to 107° apart) and 2 C at 1.51 to 1.55 Å (C–C–C 113 to 119°)", "C4": "1 H at 1.09 Å and 3 C (1 at 1.53, 1 at 1.54 and 1 at 1.55 Å)", "C5": "1 C at 1.53 Å and 3 Cl (1 at 1.79 and 2 at 1.80 Å)", "C9": "1 H at 1.09 Å, 2 C at 1.51 and 1.52 Å (C–C–C 118°) and 1 Br at 2.01 Å", "H1, H2, H3, H4, H5, H6, H7, H8, H9, H10, H11, H12, H13 and H14": "1 C at 1.09 to 1.10 Å", "Br": "1 C at 2.01 Å", "Cl1, Cl2 and Cl3": "1 C at 1.79 to 1.80 Å"}, "lowest_mixture_of_other_formulas": [{"formula": "CH4", "space_group": "I-43m", "share_of_atoms": 0.463, "formation_energy_eV_per_atom": -0.258, "structure_is_from": "the Materials Project"}, {"formula": "C", "share_of_atoms": 0.241}, {"formula": "HCl", "space_group": "Cmc2_1", "share_of_atoms": 0.222, "formation_energy_eV_per_atom": -0.632, "structure_is_from": "the Materials Project"}, {"formula": "HBr", "space_group": "Cmc2_1", "share_of_atoms": 0.074, "formation_energy_eV_per_atom": -0.264, "structure_is_from": "the Materials Project"}], "energy_above_that_mixture_meV_per_atom": 95}, "measured": ["Measured at 150 K: a = 7.540 Å, b = 8.871 Å, c = 9.310 Å, α = 89.53°, β = 78.36° and γ = 71.41° (Eckenhoff and Pintauer, Dalton transactions, 2011; COD 7015874). The relaxed volume is 4.9% smaller. In the measured cell, the relaxed fractional coordinates put every atom but H within 0.07 Å of its measured place, and every H within 0.20 Å. A measured place of H is often rough, above all where it was found with X-rays, which hardly see H and put it too near the atom that it is bonded to."], "notes_on_the_results": {"notes": ["DFT reaches this structure both by itself and after a learned potential has taken the relaxation's first steps. No distortion of lower symmetry was looked for, except any that an order of spins or orbitals brings, so the crystal may be unstable against one.", "The strongest bonds, judged by their lengths, form separate C₉H₁₄BrCl₃ groups, and the shortest contact between those is H–H at 2.08 Å. Between atoms other than H it is C–Cl at 3.56 Å.", "The formation energy is relative to graphite, H₂ molecules, solid Br₂ and Cl₂ molecules.", "No moments survive from a start with parallel spins.", "The band gap is direct, at Γ. The valence bands are as high at a point near k = (0.17, 0.04, −0.06), to within 0.01 eV. Here k is in the reciprocal axes of the conventional cell."]}, "run_times": {"relaxation_and_ground_state": ["The learned potential PET-MAD, first guess at the structure, which DFT may not use (54 atoms): 41 s on 4 vCPUs (AMD EPYC).", "r²SCAN+rVV10 single point, 2 runs (54 atoms, 18 k-points, spin-polarised): 10 to 17 s each on 16 vCPUs (AMD EPYC).", "r²SCAN+rVV10 relaxation, 5 runs (54 atoms): from 10 s (18 k-points, 2 steps) to 23 s (18 k-points, 10 steps) on 16 vCPUs (AMD EPYC), summing to 83 s.", "r²SCAN+rVV10 single point with band energies, 2 runs (54 atoms, 18 k-points): 13 s (bands at 30 k-points) and 14 s (bands at 107 k-points) on 16 vCPUs (AMD EPYC).", "Together these used 39 vCPU-minutes."]}}